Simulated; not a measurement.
{"formula": "YZrRuIr", "space_group": "P4mm", "property": "optical response and colour of a metal", "method": {"name": "r²SCAN", "program": "dft", "known_error": "In our tests on 21 metals, its reflectance near 633 nm missed the measured one by 4 percentage points in the median, but by 19 to 28 in copper, TiN and AuAl₂, and in an earlier test by 38 in VN."}, "notes": ["The spectrum is that of independent particles, without local fields or spin–orbit coupling. The free electrons' damping isn't calculated, but taken as 0.1 eV. The transitions between bands are smeared by 0.1 eV, and their lifetimes, which would smooth peaks and dips, are left out.", "A reflectance is a flat surface's at normal incidence, and the colour is that of its mirror reflection in daylight. They and ε are means over polarisations. The film is free-standing and has that mean ε, and the sunlight is AM1.5G. The sphere is far smaller than the wavelength, and a value for a range is a mean over photon energy. The dip is the lowest clear local minimum from 390 to 750 nm, and its place is only rough.", "The lowest plasmon is taken as the first energy at which ε₁ rises through zero with an ε₂ under 2, or under 5 if that zero is sharp. The strongest peak of energy loss can lie far higher. Over 8 eV ε₁ often grazes zero, so the plasmon can be many eV wide, and another zero could have counted. Its energy hasn't been tested against measurement."], "structure": {"cell": {"a": 3.341, "c": 6.704}, "sites": [["Y", "1a", 0, 0, 0], ["Zr", "1a", 0, 0, 0.4963], ["Ru", "1b", 0.5, 0.5, 0.2709], ["Ir", "1b", 0.5, 0.5, 0.7292]], "relaxed_in": "r²SCAN", "starting_structure": "a calculated one from the Alexandria database"}, "values": {"unscreened_plasma_energy_of_free_electrons_eV": 3.54, "least_unscreened_plasma_energy_over_polarisations_eV": 3.46, "polarisation_of_plasmon_and_onset": "none, as they are those of the mean ε", "lowest_plasmon_eV": 11.53, "interband_onset_eV": null, "reflectance_percent": {"450 nm": 41, "550 nm": 45, "633 nm": 54, "650 nm": 55}, "permittivity_at_633_nm": {"ε1": -2.9, "ε2": 16}, "dip_in_reflectance": {"wavelength_nm": 470, "reflectance_percent": 40}, "interband_ε2": {"0.5 eV": 99, "0.75 eV": 57, "1 eV": 45, "1.25 eV": 37, "1.5 eV": 26, "2 eV": 15, "3 eV": 14, "5 eV": 11}, "plasmonic_quality_−ε1/ε2_at_633_nm": 0.19, "colour_CIELAB": {"L*": 73, "a*": 5, "b*": 6, "C*": 8}, "sunlight_absorbed_by_an_opaque_piece_percent": 42, "daylight_through_a_10_nm_film_percent": 33, "width_of_hyperbolic_range_eV": 0.0, "absorption_of_a_small_sphere_in_water_um2_per_um3": {"400 to 700 nm": 15, "700 to 1350 nm": 4.8}, "mean_interband_ε2_from_800_to_2500_nm": 48}, "ground_state": {"method": "r²SCAN", "program": "dft", "energy_above_hull_meV_per_atom": 41, "magnetic_order": "none"}, "notes_on_the_results": {"notes": ["The free electrons' plasma energy is 3.54 eV (3.5 across c and 3.7 along c). The mean ε₁ first rises through zero at 2.15 eV, but with an ε₂ of 13 that is too damped to count as a plasmon. The lowest zero that is sharp, or has little loss, is the plasmon at 11.53 eV.", "Up to 8 eV, the mean ε₂ of the transitions between bands has a local peak of 19 at 4.1 eV. It is already over 1 at 0.3 eV, the lowest energy that is looked at, so no onset is given. A clear window, in which it stays under 1 just above the plasmon, is looked for only where the plasmon lies under 5 eV.", "Between 0.5 and 5 eV, a small sphere of it in water absorbs with its most prominent peak at 2.34 eV, where its cross-section for each volume is 17 μm² per μm³ and ε is 2.1 + 12i. By 5 eV that cross-section has risen further, to 47. The sphere's plasmon needs ε₁ near −3.5 and a small ε₂.", "From 0.88 eV to 1.14 eV, ε₁ is negative for one polarisation and positive for another, and that is the widest of several such stretches. But to count as hyperbolic it has to be larger in size than ε₂ in both, and no such range is 0.05 eV wide. Within that stretch it comes nearest at 1.04 eV, where ε is −11 + 45i across c and 3.5 + 46i along c."]}, "run_times": {"this_property": ["r²SCAN single point with independent-particle optics (4 atoms, 810 k-points, 405-point k-mesh for the optics, 73 bands, k·p interpolation between the k-points): 29 s on 4 vCPUs (AMD EPYC)."]}}